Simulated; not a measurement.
{"formula": "NH4NiPO4·H2O", "space_group": "Pmn2_1", "property": "electric field gradients and quadrupole couplings", "method": {"name": "r²SCAN+U+rVV10 (U = 2.4 eV on Ni)", "program": "our DFT code", "known_error": "In our tests on 74 crystals, none a known magnet or with a U, 83 quadrupole couplings lay typically 10% from the measured ones, but small ones can be far off, and in four salts with nearly degenerate d orbitals Fe's Mössbauer splittings were mostly 1.6 to 3 times too large."}, "notes": ["The gradients are for atoms at rest. Vzz is the tensor's principal value of largest size. A coupling is the size of eQVzz/h, for the isotope's tabulated quadrupole moment Q (Stone, IAEA, INDC(NDS)-0833, 2021). A site's number counts its element's sites in the structure's order.", "The gradient at Ni is less sure than the known error says. In our repeats of gradients over 0.3 × 10²¹ V/m² that passed our other checks, our DFT code's and VASP's sizes differed by over a quarter at 17 of 48 sites of Ni and 12 of 44 of Ir, against 4% of all others.", "The gradients are those of the magnetic state, whose order, uneven filling of the orbitals or slight distortion can give a site a gradient or an asymmetry that the structure's symmetry forbids. Where it makes a site's atoms differ, the largest is given. An NQR line leaves out the hyperfine field of that order, which would split it.", "Our tests had no ²H, and no ¹⁴N in a molecule. Where water or a CH₃, NH₃ or NH₄ group turns, a measured coupling is an average, and can be far smaller.", "The remaining notes are on the crystal's structure and ground state.", "In our tests on oxides of divalent Mn or Ni, the gap in r²SCAN with a U was mostly too narrow, by up to 1.8 eV.", "r²SCAN+U+rVV10 can choose the wrong magnetic order, or give one to a crystal that really has none."], "caution": "Some of these results are doubtful; see the notes after them.", "structure": {"cell": {"a": 5.536, "b": 8.746, "c": 4.696}, "sites": [["N", "2a", 0, 0.0282, 0], ["H", "2a", 0, 0.9563, 0.1771], ["H", "2a", 0, 0.9626, 0.8138], ["H", "4b", 0.1402, 0.3115, 0.5565], ["H", "4b", 0.1532, 0.0946, 0.0053], ["Ni", "2a", 0, 0.4803, 0.1411], ["P", "2a", 0, 0.6911, 0.5668], ["O", "2a", 0, 0.2971, 0.4328], ["O", "2a", 0, 0.6671, 0.8869], ["O", "2a", 0, 0.8637, 0.5033], ["O", "4b", 0.2218, 0.6139, 0.4192]], "relaxed_in": "r²SCAN+U+rVV10 (U = 2.4 eV on Ni)", "starting_structure": "a calculated one from the Materials Project"}, "values": {"sites": {"N": {"Vzz_1e21_V_per_m2": 0.91, "asymmetry": 0.93, "Vzz_axis": "along a", "isotope": "14N", "quadrupole_coupling_size_MHz": 0.452, "highest_NQR_line_MHz": 0.444}, "H1": {"Vzz_1e21_V_per_m2": 2.38, "asymmetry": 0.05, "isotope": "2H", "quadrupole_coupling_size_MHz": 0.164, "highest_NQR_line_MHz": 0.125}, "H2": {"Vzz_1e21_V_per_m2": 2.27, "asymmetry": 0.04, "isotope": "2H", "quadrupole_coupling_size_MHz": 0.157, "highest_NQR_line_MHz": 0.119}, "H3": {"Vzz_1e21_V_per_m2": 3.62, "asymmetry": 0.07, "isotope": "2H", "quadrupole_coupling_size_MHz": 0.25, "highest_NQR_line_MHz": 0.192}, "H4": {"Vzz_1e21_V_per_m2": 2.95, "asymmetry": 0.01, "isotope": "2H", "quadrupole_coupling_size_MHz": 0.204, "highest_NQR_line_MHz": 0.154}, "Ni": {"Vzz_1e21_V_per_m2": -0.77, "asymmetry": 0.24, "isotope": "61Ni", "quadrupole_coupling_size_MHz": 3.03, "highest_NQR_line_MHz": 1.53}, "P": {"Vzz_1e21_V_per_m2": -1.57, "asymmetry": 0.91}, "O1": {"Vzz_1e21_V_per_m2": -11.8, "asymmetry": 0.85, "isotope": "17O", "quadrupole_coupling_size_MHz": 7.3, "highest_NQR_line_MHz": 1.98}, "O2": {"Vzz_1e21_V_per_m2": 8.87, "asymmetry": 0.19, "isotope": "17O", "quadrupole_coupling_size_MHz": 5.49, "highest_NQR_line_MHz": 1.64}, "O3": {"Vzz_1e21_V_per_m2": 7.66, "asymmetry": 0.1, "isotope": "17O", "quadrupole_coupling_size_MHz": 4.74, "highest_NQR_line_MHz": 1.42}, "O4": {"Vzz_1e21_V_per_m2": 7.87, "asymmetry": 0.62, "isotope": "17O", "quadrupole_coupling_size_MHz": 4.87, "highest_NQR_line_MHz": 1.37}}}, "ground_state": {"method": "r²SCAN+U+rVV10", "program": "our DFT code", "energy_above_hull_meV_per_atom": 0, "magnetic_order": "antiferromagnetic"}, "notes_on_the_results": {"notes": ["By Löwdin's projections, N's p orbital along the axis of Vzz holds 1.40 electrons, and the two across it 1.43 each on average. These counts move charge from anions to cations, so they compare only between sites with like neighbours, and to about 0.03 electron. In our tests an imbalance of under 0.2 electron followed the gradient poorly.", "Where the asymmetry is near 1, Vzz's sign and axis say little."]}, "run_times": {"this_property": ["Our DFT code, r²SCAN+U+rVV10 single point with electric field gradients (56 atoms, 96 k-points, spin-polarised): 80 s on 16 vCPUs (AMD EPYC).", "Our DFT code, r²SCAN+U+rVV10 single point (56 atoms, 96 k-points, spin-polarised): 1.8 min on 16 vCPUs (AMD EPYC).", "Together these used 50 vCPU-minutes."]}}